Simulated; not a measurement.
{"material": "P2₁/m HfTe₃(001) on P6₃/mmc VP(10-10)", "family": "joints between two conductors", "design": {"substrate": "VP", "film": "HfTe3", "fit": 1}, "method": "One abrupt interface between two stoichiometric slabs in vacuum, at 0 K, with the film strained to the substrate. Indices are on the axes of each space group's standard setting. Each crystal was relaxed beforehand in r²SCAN+rVV10 in VASP. The learned potential PET-MAD ranked its faces and endings, and with D3 chose the arrangement, and but for magnetic metals and some other magnets set the film's thinning and inner displacements and each slab's far face, which DFT holds as they are. r²SCAN+rVV10 in our DFT code (PAW, 480 eV, dipole correction) relaxed up to 6 Å on each side of the interface, and the same atoms of each slab alone, for up to three pairs of endings. The values are those of the pair with the highest work of separation less the cost of its two cuts, which is the potential's less what the bare slabs gain in DFT.", "check_against_measurements": {"summary": "The works were compared with published values for 30 pairs. The 6 pairs of solid elements, whose values rest on estimated surface energies, were 0.27 J/m² off (root mean square), but the 24 of a metal on a carbide, nitride or boride, mostly measured as liquid drops and then raised by 28% (the median by which the solid metals' calculated surface energies exceed their liquids' measured surface tensions), were 1.3 J/m² too high on average, and their differences hardly beat predicting none (1.15 against 1.26 J/m²). The work functions of 41 faces, nearly all of elements, were 0.31 eV off, and 0.11 eV too low on average. Works between other compounds, and the distance, are unchecked. About a fifth of the library was added after this comparison: most of its magnets, ordered alloys and semimetals, every crystal of over 24 atoms, and those with Pr, Nd or a noble gas.", "properties": {"work of separation": {"bar": "missed, with an error in a change of 1.18 J/m², against a bar of 0.45 and 1.44 for predicting no change", "least_change_taken_as_resolved": "1.45 J/m²"}, "contact potential": {"bar": "missed, with an error in a change of 0.41 eV, against a bar of 0.30 and 0.82 for predicting no change", "least_change_taken_as_resolved": "0.45 eV"}}}, "warnings": ["Nothing tests how far the two crystals would react in time, or whether this interface could be grown. Other faces, endings or oxygen contents can give very different values."], "caution": "Some of these results are doubtful; see the notes after them.", "substrate": {"formula": "VP", "space_group": "P6_3/mmc", "lattice_lengths_A": [3.137, 3.137, 6.195], "face": "(10-10)", "cells_in_the_ending": 1, "outer_planes_before_relaxing": "P, V₂ at 0.9 Å, P at 1.8 Å, P at 2.7 Å", "on_the_relaxed_bare_face": "each element's outermost atom lies at a depth of 0.0 Å for P and 1.0 Å for V", "bare_work_function_eV": 4.9}, "film": {"formula": "HfTe3", "space_group": "P2_1/m", "lattice_lengths_A": [5.902, 3.93, 10.174], "face": "(001)", "cells_in_the_ending": 1, "outer_planes_before_relaxing": "Te₂, Hf at 1.7 Å, Te at 2.8 Å", "on_the_relaxed_bare_face": "each element's outermost atom lies at a depth of 0.0 Å for Te and 1.7 Å for Hf", "note": "The lattice lengths are the unstrained crystal's, and the bare levels the strained film's.", "bare_work_function_eV": 4.75}, "fit": "4 cells of HfTe₃(001) on 5 of VP(10-10), with [100] along [0001], in 97.2 Å² and 164 atoms; the film is strained by +5.0% and −0.2% in the plane and −0.5% along its normal", "values": {"work_of_separation_J_per_m2": 0.57, "shortest_distance_across_A": 2.57, "contact_potential_eV": -0.15}, "standard_errors": {}, "definitions": {"work_of_separation_J_per_m2": "The energy to part the interface into two relaxed slabs, with the film still strained.", "shortest_distance_across_A": "The shortest distance between an atom of the substrate and one of the film.", "contact_potential_eV": "The film's work function less the substrate's, on the bare faces that join."}, "search": ["the learned potential PET-MAD, with D3's dispersion, relaxed 32 placings, and has a work of separation of 0.65 J/m² for this one", "VP ends, before relaxing and in one cell of its face, in P, V₂ at 0.9 Å, P at 1.8 Å, P at 2.7 Å", "HfTe₃ ends, before relaxing and in one cell of its face, in Te₂, Hf at 1.7 Å, Te at 2.8 Å"], "other_endings": [], "bonding": "shortest distance across 2.57 Å (Te–P, the film's atom first); contacts within 1.17 times their covalent radii and 0.7 Å of both atoms' shortest: Te–P 2.1 per nm² at 2.57–2.85 Å, Te–V 8.2 per nm² at 2.85–3.29 Å", "structure": {"cell_A": [[0.0, 6.195, 0.0], [-15.686, 0.0, 0.0], [0.0, 0.0, 44.8]], "symbols": "P V V P P V V P P V V P P V V P P V V P P V V P P V V P P V V P P V V P P V V P P V V P P V V P P V V P P V V P P V V P P V V P P V V P P V V P P V V P P V V P P V V P P V V P P V V P P V V P P V V P Te Te Hf Te Te Hf Te Te Te Te Hf Te Te Hf Te Te Te Te Hf Te Te Hf Te Te Te Te Hf Te Te Hf Te Te Te Te Hf Te Te Hf Te Te Te Te Hf Te Te Hf Te Te Te Te Hf Te Te Hf Te Te Te Te Hf Te Te Hf Te Te", "substrate_atoms": 100, "positions_from_the_learned_potential_A": [[-10.98, 1.55, 6.6], [-12.55, 0.1, 7.67], [-12.55, 2.99, 7.67], [-10.98, 4.65, 8.35], [-12.55, 1.55, 9.43], [-10.98, 6.17, 10.27], [-10.98, 3.12, 10.27], [-9.41, 4.65, 11.17], [-10.98, 1.55, 12.06], [-12.55, 0.0, 12.97], [-12.55, 3.1, 12.97], [-10.98, 4.65, 13.87], [-12.54, 1.55, 14.77], [-10.98, 0.02, 15.67], [-10.98, 3.08, 15.68], [-9.41, 4.67, 16.52], [-10.98, 1.52, 17.57], [-12.58, 6.11, 18.36], [-12.53, 3.17, 18.22], [-10.98, 4.59, 19.25], [-7.85, 1.55, 6.6], [-9.42, 0.1, 7.67], [-9.42, 2.99, 7.67], [-7.84, 4.65, 8.35], [-9.41, 1.55, 9.43], [-7.85, 6.17, 10.27], [-7.84, 3.12, 10.27], [-6.28, 4.65, 11.17], [-7.84, 1.55, 12.06], [-9.41, 0.0, 12.97], [-9.41, 3.1, 12.97], [-7.84, 4.65, 13.87], [-9.41, 1.55, 14.77], [-7.84, 0.02, 15.66], [-7.84, 3.08, 15.68], [-6.27, 4.67, 16.52], [-7.83, 1.52, 17.57], [-9.41, 6.13, 18.34], [-9.4, 3.18, 18.22], [-7.83, 4.6, 19.25], [-4.71, 1.55, 6.6], [-6.28, 0.1, 7.67], [-6.28, 2.99, 7.67], [-4.71, 4.65, 8.35], [-6.27, 1.55, 9.43], [-4.71, 6.17, 10.27], [-4.71, 3.12, 10.27], [-3.14, 4.65, 11.17], [-4.71, 1.55, 12.06], [-6.27, 0.0, 12.97], [-6.27, 3.1, 12.97], [-4.71, 4.65, 13.87], [-6.27, 1.55, 14.77], [-4.71, 0.02, 15.66], [-4.71, 3.08, 15.68], [-3.13, 4.67, 16.5], [-4.69, 1.52, 17.56], [-6.24, 6.12, 18.35], [-6.29, 3.17, 18.21], [-4.69, 4.57, 19.26], [-1.57, 1.55, 6.6], [-3.14, 0.1, 7.67], [-3.14, 2.99, 7.67], [-1.57, 4.65, 8.35], [-3.14, 1.55, 9.43], [-1.57, 6.17, 10.27], [-1.57, 3.12, 10.27], [-0.0, 4.65, 11.17], [-1.57, 1.55, 12.06], [-3.14, 0.0, 12.97], [-3.14, 3.1, 12.97], [-1.57, 4.65, 13.87], [-3.14, 1.55, 14.77], [-1.57, 0.02, 15.65], [-1.57, 3.08, 15.66], [-15.68, 4.67, 16.49], [-1.56, 1.52, 17.55], [-3.11, 6.09, 18.31], [-3.14, 3.16, 18.19], [-1.56, 4.55, 19.25], [-14.12, 1.55, 6.6], [-0.0, 0.1, 7.67], [-0.0, 2.99, 7.67], [-14.12, 4.65, 8.35], [-15.69, 1.55, 9.43], [-14.12, 6.17, 10.27], [-14.12, 3.12, 10.27], [-12.55, 4.65, 11.17], [-14.12, 1.55, 12.06], [-15.69, 0.0, 12.97], [-15.69, 3.1, 12.97], [-14.12, 4.65, 13.87], [-15.68, 1.55, 14.77], [-14.11, 0.02, 15.66], [-14.11, 3.08, 15.67], [-12.54, 4.67, 16.53], [-14.12, 1.52, 17.56], [-0.01, 6.08, 18.29], [-15.68, 3.16, 18.18], [-14.13, 4.56, 19.26], [-3.63, 5.7, 38.2], [-3.64, 2.28, 38.13], [-5.6, 0.86, 36.46], [-5.6, 3.99, 35.41], [-3.64, 0.88, 34.3], [-3.64, 4.01, 33.25], [-5.6, 2.59, 31.6], [-5.6, 5.36, 31.51], [-3.64, 0.99, 28.19], [-3.64, 3.76, 28.1], [-5.6, 2.35, 26.45], [-5.61, 5.66, 25.33], [-3.65, 2.48, 24.32], [-3.63, 5.9, 23.2], [-5.48, 4.13, 21.83], [-5.67, 0.95, 21.33], [-7.55, 5.7, 38.2], [-7.56, 2.28, 38.13], [-9.52, 0.86, 36.46], [-9.52, 3.99, 35.41], [-7.56, 0.88, 34.3], [-7.56, 4.01, 33.25], [-9.52, 2.59, 31.6], [-9.52, 5.36, 31.51], [-7.56, 0.99, 28.19], [-7.56, 3.76, 28.1], [-9.52, 2.35, 26.45], [-9.51, 5.66, 25.32], [-7.57, 2.47, 24.27], [-7.56, 5.81, 23.14], [-9.56, 4.07, 21.82], [-9.5, 0.88, 21.3], [-11.48, 5.7, 38.2], [-11.48, 2.28, 38.13], [-13.44, 0.86, 36.46], [-13.44, 3.99, 35.41], [-11.48, 0.88, 34.3], [-11.48, 4.01, 33.25], [-13.44, 2.59, 31.6], [-13.44, 5.36, 31.51], [-11.48, 0.99, 28.19], [-11.48, 3.76, 28.1], [-13.44, 2.35, 26.45], [-13.43, 5.66, 25.34], [-11.48, 2.47, 24.29], [-11.48, 5.83, 23.17], [-13.53, 4.14, 21.84], [-13.34, 0.98, 21.34], [-15.4, 5.7, 38.2], [-15.4, 2.28, 38.13], [-1.68, 0.86, 36.46], [-1.67, 3.99, 35.41], [-15.4, 0.88, 34.3], [-15.4, 4.01, 33.25], [-1.67, 2.59, 31.6], [-1.68, 5.36, 31.51], [-15.4, 0.99, 28.19], [-15.4, 3.76, 28.1], [-1.68, 2.35, 26.45], [-1.67, 5.65, 25.35], [-15.39, 2.49, 24.31], [-15.4, 5.91, 23.2], [-1.65, 4.18, 21.86], [-1.69, 1.05, 21.43]], "relaxed_positions_A": [[-10.98, 1.55, 6.6], [-12.55, 0.1, 7.67], [-12.55, 2.99, 7.67], [-10.98, 4.65, 8.35], [-12.55, 1.55, 9.43], [-10.98, 6.17, 10.27], [-10.98, 3.12, 10.27], [-9.41, 4.65, 11.17], [-10.98, 1.55, 12.06], [-12.55, 0.0, 12.97], [-12.55, 3.1, 12.97], [-10.98, 4.65, 13.87], [-12.54, 1.55, 14.79], [-10.97, 0.02, 15.73], [-10.98, 3.09, 15.73], [-9.41, 4.66, 16.62], [-11.0, 1.56, 17.63], [-12.63, 6.16, 18.43], [-12.6, 3.17, 18.34], [-11.03, 4.66, 19.17], [-7.85, 1.55, 6.6], [-9.42, 0.1, 7.67], [-9.42, 2.99, 7.67], [-7.84, 4.65, 8.35], [-9.41, 1.55, 9.43], [-7.85, 6.17, 10.27], [-7.84, 3.12, 10.27], [-6.28, 4.65, 11.17], [-7.84, 1.55, 12.06], [-9.41, 0.0, 12.97], [-9.41, 3.1, 12.97], [-7.84, 4.65, 13.87], [-9.41, 1.56, 14.8], [-7.85, 0.02, 15.73], [-7.84, 3.09, 15.73], [-6.26, 4.66, 16.59], [-7.82, 1.56, 17.63], [-9.41, 6.17, 18.45], [-9.41, 3.19, 18.43], [-7.78, 4.66, 19.17], [-4.71, 1.55, 6.6], [-6.28, 0.1, 7.67], [-6.28, 2.99, 7.67], [-4.71, 4.65, 8.35], [-6.27, 1.55, 9.43], [-4.71, 6.17, 10.27], [-4.71, 3.12, 10.27], [-3.14, 4.65, 11.17], [-4.71, 1.55, 12.06], [-6.27, 0.0, 12.97], [-6.27, 3.1, 12.97], [-4.71, 4.65, 13.87], [-6.28, 1.55, 14.78], [-4.71, 0.01, 15.69], [-4.71, 3.09, 15.69], [-3.12, 4.65, 16.53], [-4.69, 1.55, 17.55], [-6.18, 6.15, 18.43], [-6.22, 3.17, 18.33], [-4.58, 4.61, 19.18], [-1.57, 1.55, 6.6], [-3.14, 0.1, 7.67], [-3.14, 2.99, 7.67], [-1.57, 4.65, 8.35], [-3.14, 1.55, 9.43], [-1.57, 6.17, 10.27], [-1.57, 3.12, 10.27], [-0.0, 4.65, 11.17], [-1.57, 1.55, 12.06], [-3.14, 0.0, 12.97], [-3.14, 3.1, 12.97], [-1.57, 4.65, 13.87], [-3.15, 1.55, 14.75], [-1.57, -0.01, 15.64], [-1.57, 3.1, 15.64], [-15.7, 4.65, 16.53], [-1.56, 1.54, 17.33], [-3.05, 6.18, 18.3], [-3.05, 3.09, 18.28], [-1.56, 4.66, 19.32], [-14.12, 1.55, 6.6], [-0.0, 0.1, 7.67], [-0.0, 2.99, 7.67], [-14.12, 4.65, 8.35], [-15.69, 1.55, 9.43], [-14.12, 6.17, 10.27], [-14.12, 3.12, 10.27], [-12.55, 4.65, 11.17], [-14.12, 1.55, 12.06], [-15.69, 0.0, 12.97], [-15.69, 3.1, 12.97], [-14.12, 4.65, 13.87], [-15.67, 1.55, 14.75], [-14.11, 0.01, 15.69], [-14.11, 3.09, 15.69], [-12.56, 4.66, 16.59], [-14.13, 1.55, 17.55], [-0.08, 6.18, 18.3], [-15.76, 3.09, 18.28], [-14.24, 4.61, 19.18], [-3.5, 5.16, 38.2], [-3.51, 1.73, 38.14], [-5.47, 0.32, 36.47], [-5.46, 3.45, 35.41], [-3.5, 0.34, 34.31], [-3.51, 3.47, 33.25], [-5.46, 2.05, 31.6], [-5.47, 4.82, 31.51], [-3.5, 0.45, 28.19], [-3.51, 3.22, 28.1], [-5.47, 1.8, 26.45], [-5.6, 5.0, 25.48], [-3.49, 1.94, 24.27], [-3.83, 5.38, 23.38], [-5.48, 3.64, 21.75], [-5.56, 0.54, 21.45], [-7.42, 5.16, 38.2], [-7.43, 1.73, 38.14], [-9.39, 0.32, 36.47], [-9.39, 3.45, 35.41], [-7.43, 0.34, 34.31], [-7.43, 3.47, 33.25], [-9.39, 2.05, 31.6], [-9.39, 4.82, 31.51], [-7.43, 0.45, 28.19], [-7.43, 3.22, 28.1], [-9.39, 1.8, 26.45], [-9.39, 5.05, 25.36], [-7.43, 1.9, 24.32], [-7.49, 5.22, 23.16], [-9.39, 3.54, 21.71], [-9.39, 0.45, 21.42], [-11.34, 5.16, 38.2], [-11.35, 1.73, 38.14], [-13.31, 0.32, 36.47], [-13.31, 3.45, 35.41], [-11.35, 0.34, 34.31], [-11.35, 3.47, 33.25], [-13.31, 2.05, 31.6], [-13.31, 4.82, 31.51], [-11.35, 0.45, 28.19], [-11.35, 3.22, 28.1], [-13.31, 1.8, 26.45], [-13.18, 5.0, 25.47], [-11.34, 1.9, 24.33], [-11.29, 5.21, 23.16], [-13.29, 3.63, 21.75], [-13.22, 0.53, 21.44], [-15.27, 5.16, 38.2], [-15.27, 1.73, 38.14], [-1.54, 0.32, 36.47], [-1.54, 3.45, 35.41], [-15.27, 0.34, 34.31], [-15.27, 3.47, 33.25], [-1.54, 2.05, 31.6], [-1.55, 4.82, 31.51], [-15.27, 0.45, 28.19], [-15.27, 3.22, 28.1], [-1.55, 1.8, 26.45], [-1.54, 5.05, 25.29], [-15.29, 1.93, 24.27], [-14.95, 5.37, 23.38], [-1.55, 4.58, 21.89], [-1.56, 1.56, 20.18]], "largest_force_eV_per_A": 0.057}, "notes_on_the_results": {"warnings": ["The joined cell has rearranged, moving an atom of Te in HfTe₃ by 2.0 Å, and another search could end elsewhere.", "The crystals have begun to react or mix, and the values include that. These atoms have lost at least half of their shortest bonds to their own crystal, and are bonded to the other: 1 Te of HfTe₃ (from Hf to P)."]}, "run_times": ["structure search with the learned potential PET-MAD and D3 (164 atoms): 165 s on 16 vCPUs (AMD EPYC).", "r²SCAN+rVV10 relaxation of a slab in our DFT code, 4 runs (64 to 164 atoms): 202 to 2,695 s each on 16 vCPUs (AMD EPYC).", "r²SCAN+rVV10 single point of a slab in our DFT code, 3 runs (64 to 164 atoms): 74 to 416 s each on 16 vCPUs (AMD EPYC)."]}